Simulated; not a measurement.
{"formula": "C10H13ClN6O3", "space_group": "P-1", "property": "band gap", "method": {"name": "HSE06, without phonons or spin–orbit coupling, but for the values that name the coupling", "program": "dft", "known_error": "In our tests on crystals of molecules or rare-gas atoms, HSE06's gap was 2 to 4.6 eV narrower than our G₀W₀'s and 3.8 narrower than one measured band gap, though 0.3 above one edge of absorption."}, "notes": ["HSE06's band edges were sought on its k-mesh, at points where the ground state's bands lie at or near their edges, and where its own levels pointed to a narrower gap. So a place that symmetry doesn't fix is usually taken from those bands, and is only rough.", "Coordinates of k are in the reciprocal axes of the conventional cell."], "structure": {"cell": {"a": 7.016, "b": 7.917, "c": 12.789, "alpha": 72.18, "beta": 77.14, "gamma": 64.42}, "sites": [["C", "2i", 0.0993, 0.1701, 0.3316], ["C", "2i", 0.1296, 0.7143, 0.6361], ["C", "2i", 0.1891, 0.2391, 0.2134], ["C", "2i", 0.2297, 0.8055, 0.9954], ["C", "2i", 0.2326, 0.5371, 0.1032], ["C", "2i", 0.2458, 0.5222, 0.9951], ["C", "2i", 0.2619, 0.3743, 0.9524], ["C", "2i", 0.3237, 0.8905, 0.2749], ["C", "2i", 0.3733, 0.1132, 0.683], ["C", "2i", 0.3816, 0.0553, 0.1952], ["H", "2i", 0.0764, 0.2684, 0.1566], ["H", "2i", 0.1108, 0.0837, 0.6628], ["H", "2i", 0.146, 0.5664, 0.6452], ["H", "2i", 0.1715, 0.772, 0.5488], ["H", "2i", 0.1669, 0.2789, 0.5712], ["H", "2i", 0.1955, 0.1673, 0.3899], ["H", "2i", 0.2244, 0.9506, 0.9645], ["H", "2i", 0.2351, 0.4427, 0.2694], ["H", "2i", 0.2526, 0.7334, 0.8442], ["H", "2i", 0.3061, 0.7931, 0.2369], ["H", "2i", 0.4084, 0.6649, 0.6697], ["H", "2i", 0.4261, 0.0426, 0.1103], ["H", "2i", 0.4867, 0.3242, 0.5939], ["O", "2i", 0.1262, 0.9783, 0.3357], ["O", "2i", 0.2616, 0.7202, 0.7032], ["O", "2i", 0.4315, 0.9583, 0.765], ["N", "2i", 0.203, 0.1621, 0.6368], ["N", "2i", 0.2239, 0.7131, 0.1011], ["N", "2i", 0.229, 0.407, 0.2004], ["N", "2i", 0.2412, 0.6998, 0.9285], ["N", "2i", 0.2746, 0.2491, 0.9181], ["N", "2i", 0.4976, 0.7945, 0.3427], ["Cl", "2i", 0.3026, 0.4635, 0.4258]], "relaxed_in": "r²SCAN+rVV10", "starting_structure": "a measured one from the Crystallography Open Database"}, "values": {"band_gap_eV": 4.18, "gap_type": "indirect", "valence_top_at": "near k = (0.5, 0.17, 0.44)", "conduction_bottom_at": "Γ", "least_direct_gap_eV": 4.24, "least_direct_gap_at": "Γ", "band_gap_with_spin_orbit_eV": 4.18}, "ground_state": {"method": "r²SCAN+rVV10", "program": "dft", "energy_above_hull_meV_per_atom": 224, "band_gap_eV": 3.36, "magnetic_order": "none"}, "notes_on_the_results": {"notes": ["Spin–orbit coupling doesn't change the gap in r²SCAN on this structure, and so is taken not to change HSE06's."]}, "run_times": {"this_property": ["HSE06 single point with band energies (66 atoms, 12 k-points, bands at 7 k-points): 22 s on 32 vCPUs (Intel Xeon).", "r²SCAN single point, 2 runs (66 atoms): 11 s (18 k-points) and 24 s (80 k-points) on 16 vCPUs (Intel Xeon).", "r²SCAN single point with band energies, 2 runs (66 atoms, 18 k-points): 10 s (bands at 22 k-points) and 41 s (bands at 89 k-points) on 16 vCPUs.", "r²SCAN+SOC single point with band energies (66 atoms, 18 k-points, with a search for the band edges over many further k-points): 39 s on 16 vCPUs (Intel Xeon).", "Together these used 45 vCPU-minutes.", "Of these, the runs added for a study of the band edges with spin–orbit coupling (methods run: r²SCAN, r²SCAN+SOC) used 33 vCPU-minutes.", "A calculation may also rest on runs that weren't added for it."]}}